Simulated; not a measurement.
{"formula": "Ca2Pd5Ga4", "space_group": "Fmmm", "property": "plasma frequency and Fermi velocity", "method": {"name": "r²SCAN", "program": "The DFT code and BoltzTraP2 26.3.1", "known_error": "In our tests on 28 metals, its plasma frequencies missed the measured ones by 13% in the median and were mostly too high, most of all in the magnets Fe and FeSn, at 1.7 and 2.6 times the measured."}, "notes": ["BoltzTraP2 interpolated the bands from 1197 irreducible k-points. The sums over the Fermi surface are at 300 K, without spin–orbit coupling. The plasma frequency is Drude's, unscreened. All electrons are taken to have one mean free path λ, which isn't calculated. Correlations that make electrons heavier are left out."], "structure": {"cell": {"a": 5.67, "b": 9.582, "c": 15.234}, "sites": [["Ca", "8i", 0, 0, 0.3725], ["Pd", "4a", 0, 0, 0], ["Pd", "8e", 0.25, 0.25, 0], ["Pd", "8f", 0.25, 0.25, 0.25], ["Ga", "16m", 0, 0.1587, 0.1292]], "relaxed_in": "r²SCAN", "starting_structure": "a calculated one from the Alexandria database"}, "values": {"plasma_frequency_eV": 3.66, "rms_fermi_velocity_1e5_m_per_s": 4.87, "resistivity_times_mean_free_path_1e-16_ohm_m2": 20.3, "lowest_plasma_frequency_eV": 2.83, "highest_plasma_frequency_eV": 4.9, "resistivity_times_mean_free_path_along_best_axis_1e-16_ohm_m2": 12.6, "resistivity_times_mean_free_path_along_worst_axis_1e-16_ohm_m2": 30.1}, "ground_state": {"method": "r²SCAN", "program": "dft", "energy_above_hull_meV_per_atom": 46, "magnetic_order": "none"}, "notes_on_the_results": {"notes": ["The plasma frequency is 4.90 eV along c, 2.85 along b and 2.83 along a, with a root mean square of 3.66. On their own k-mesh, these sums have 0.41 states per eV and atom at the Fermi level.", "The resistivity times λ is 12.6 × 10⁻¹⁶ Ω m² along c, 28.6 along b and 30.1 along a, with a harmonic mean of 20.3."]}, "run_times": {"this_property": ["r²SCAN single point with band energies, 7 runs (11 atoms, 245 k-points): from 10 s (bands at 77 k-points) to 45 s (bands at 1,197 k-points) on 16 vCPUs (AMD EPYC), summing to 3.0 min.", "BoltzTraP2, band interpolation and Boltzmann transport, 4 runs (11 atoms, 5 bands): from 5 s (77 irreducible k-points) to 12 s (1,197 irreducible k-points) on 4 vCPUs (Intel Xeon), summing to 31 s.", "Together these used 51 vCPU-minutes."]}}